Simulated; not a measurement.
{"formula": "La2PtO4", "space_group": "I4/mmm", "property": "electric field gradients and quadrupole couplings", "method": {"name": "r²SCAN", "program": "dft", "known_error": "In our tests on 74 crystals, 83 quadrupole couplings of various elements lay typically 10% from the measured ones, and within 25% four times in five, though small ones can be far off."}, "notes": ["The gradients are for atoms at rest. Vzz is the tensor's principal value of largest size. A coupling is the size of eQVzz/h, for the isotope's tabulated quadrupole moment Q (Stone, IAEA, INDC(NDS)-0833, 2021). A site's number counts its element's sites in the structure's order.", "Spin–orbit coupling is left out, which can move the gradients at and beside Pt. In our tests it moved some heavy elements' by next to nothing, and Bi's in Bi₂Se₃ by over half."], "caution": "Some of these results are doubtful; see the notes after them.", "values": {"sites": {"La": {"Vzz_1e21_V_per_m2": 3.02, "asymmetry": 0.0, "Vzz_axis": "along c", "isotope": "139La", "quadrupole_coupling_size_MHz": 15.1, "highest_NQR_line_MHz": 3.23}, "Pt": {"Vzz_1e21_V_per_m2": null}, "O1": {"Vzz_1e21_V_per_m2": 17.0, "asymmetry": 0.01, "isotope": "17O", "quadrupole_coupling_size_MHz": 10.5, "highest_NQR_line_MHz": 3.15}, "O2": {"Vzz_1e21_V_per_m2": 0.59, "asymmetry": 0.0, "isotope": "17O", "quadrupole_coupling_size_MHz": 0.367, "highest_NQR_line_MHz": 0.11}}}, "structure": {"cell": {"a": 4.062, "c": 12.706}, "sites": [["La", "4e", 0, 0, 0.348], ["Pt", "2a", 0, 0, 0], ["O", "4c", 0, 0.5, 0], ["O", "4d", 0, 0.5, 0.25]], "relaxed_in": "r²SCAN", "starting_structure": "a calculated one from the Open Quantum Materials Database"}, "ground_state": {"method": "r²SCAN", "program": "dft", "energy_above_hull_meV_per_atom": 78, "magnetic_order": "none"}, "notes_on_the_results": {"notes": ["In 10²¹ V/m², Vzz comes out as −14.5 (asymmetry 0.00) at Pt. That isn't given as a value, since it's what is left of large parts that cancel, on which our codes have disagreed.", "At O1 and O2, a coarser mesh of k-points may change the gradient by up to a quarter, or by 0.04 × 10²¹ V/m² where it is small.", "The remaining notes are on the crystal's structure and ground state.", "Another structure of this formula, one from Alexandria in space group Cmce, lies 43 meV per atom below the crystal.", "Spin–orbit coupling takes the ground state's density of states at the Fermi level from 0.21 to 0.09 per eV per atom."]}, "run_times": {"this_property": ["r²SCAN single point with electric field gradients (7 atoms, 4,000 k-points): 7 s on 16 vCPUs (AMD EPYC).", "r²SCAN single point with electric field gradients (7 atoms, 1,944 k-points): 31 s on 4 vCPUs (Intel Xeon).", "Together these used 3.9 vCPU-minutes."]}}